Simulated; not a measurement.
{"formula": "CuNb13O33", "space_group": "C2/m", "property": "point defect", "of": {"defect": "Co on Nb's site", "site": ["Nb", "4i", 0.2927, 0, 0.8726]}, "method": {"name": "r²SCAN supercell at one k-point, searched from several starting structures in PBEsol, corrected for its size, and set against HSE06's band edges", "program": "VASP 6.6.1, with our DFT code for the band edges and the permittivity, and pydefect 0.10.1 for the correction", "known_error": "Twenty-nine levels of Ti to Cu, nearly all in tetrahedral semiconductors, were 0.2 eV from measured ones on average, but both in gaps of over 3.5 eV were 0.8 too high; formation energies were 0.5 eV off for Schottky and Frenkel pairs, nearly all in halides, and a like calculation of neutral oxygen vacancies was 0.8 eV off."}, "notes": ["Only the nearest neighbours are listed, so longer bonds may be left out.", "The remaining notes are on the crystal's structure and ground state.", "r²SCAN binds monovalent Cu in oxides too weakly against divalent Cu and the metal, by about 0.1 eV for each Cu atom in our test against measurement. So it makes Cu₂O unstable against CuO and Cu, though the real one is stable.", "r²SCAN puts Cu's and Ag's filled d levels too high, so such a compound's gap is typically 0.8 to 1.5 eV too narrow, and can close."], "caution": "Some of these results are doubtful; see the notes after them.", "structure": {"cell": {"a": 22.619, "b": 3.811, "c": 15.502, "beta": 91.55}, "sites": [["Cu", "2a", 0, 0, 0], ["Nb", "2c", 0, 0, 0.5], ["Nb", "4i", 0.0694, 0, 0.7285], ["Nb", "4i", 0.088, 0, 0.1805], ["Nb", "4i", 0.1389, 0, 0.9665], ["Nb", "4i", 0.156, 0, 0.4082], ["Nb", "4i", 0.2242, 0, 0.6384], ["Nb", "4i", 0.2927, 0, 0.8726], ["O", "2d", 0, 0.5, 0.5], ["O", "4i", 0.0125, 0, 0.2116], ["O", "4i", 0.0345, 0, 0.6198], ["O", "4i", 0.0731, 0, 0.0486], ["O", "4i", 0.0825, 0, 0.4531], ["O", "4i", 0.102, 0, 0.8649], ["O", "4i", 0.129, 0, 0.2896], ["O", "4i", 0.1526, 0, 0.6931], ["O", "4i", 0.1821, 0, 0.113], ["O", "4i", 0.1959, 0, 0.5267], ["O", "4i", 0.2235, 0, 0.9307], ["O", "4i", 0.2512, 0, 0.3624], ["O", "4i", 0.2664, 0, 0.7637], ["O", "4i", 0.3201, 0, 0.5989], ["O", "4i", 0.3456, 0, 0.0028], ["O", "4i", 0.3884, 0, 0.8336], ["O", "4i", 0.4294, 0, 0.2536]], "relaxed_in": "r²SCAN", "starting_structure": "a measured one from the Crystallography Open Database"}, "values": {"stable_charges": null, "transition_levels": null}, "ground_state": {"method": "r²SCAN", "program": "our DFT code", "energy_above_hull_meV_per_atom": 3, "magnetic_order": "none"}, "notes_on_the_results": {"notes": ["By its imaginary polar vibration the perfect crystal would distort at 0 K, and these numbers are for the undistorted form.", "Charges from +2 to −4 were calculated, in a supercell of 141 atoms whose images lie 11.4 Å apart. There, at one mean-value k-point, away from Γ, VASP relaxed 37 defect structures with PBEsol, and then, with r²SCAN, the best at each charge that the defect held. A relaxation stops, often at its first step in the second functional, once it is predicted to gain under 4 meV more in the first or 8 meV in the second, and that gain is counted. One that runs out of steps may have up to 50 meV left. The size correction (after Kumagai and Oba) uses a static permittivity taken as 42 to over 200 by axis. In our DFT code's perturbation theory with r²SCAN a polar vibration is imaginary, at 131i cm⁻¹, so the crystal has no static permittivity of its own, and that vibration is taken as real and very soft. Of three sites it is on the one that is lowest at a charge of −2, by 0.05 and 0.56 eV in PBEsol. Its other charges were started only there, and on another site its levels may differ. Of the seven sites that Nb has, only three were calculated.", "The band edges are HSE06's, by our DFT code, 2.0 eV apart. Aligned by the mean electrostatic potential, HSE06's valence-band top lies 0.67 eV below r²SCAN's, and its conduction-band bottom 0.26 eV above r²SCAN's, whose gap is 1.04 eV with the supercell's settings. Unless it is said below, a deep level stays put while those edges move, so its depth changes by that edge's shift.", "The defect's levels aren't settled, since at a charge of −1 a run didn't finish or didn't settle.", "The study goes on without counting those runs of the defect, so none of the numbers below is settled. That leaves no calculated state at a charge of −1, though one there may be stable. It may lie far lower, so any formation energy below may be far too high, and any charge beyond those that were calculated is a guess. As the Fermi level rises through the gap, the defect's charge goes from 0 to −1, then −2, then −3. (0/−1) isn't settled: at a charge of 0, a further hole may well be held like the one before it, but this method can't show by how much. (−1/−2) isn't settled: at a charge of −1, a state that holds its hole may be missing. (−2/−3) lies 1.04 eV above the valence-band top and 0.93 eV below the conduction-band bottom. It isn't known whether the defect can turn positive.", "At a charge of −2, with four unpaired electrons and 77% of the atoms' spin on one Co, it has 4 O at 1.73 to 2.01 Å, where Nb had 4 O at 1.78 to 2.00 Å. At a charge of −3, with three unpaired electrons and 88% of the atoms' spin on one Co, it has 4 O at 1.87 to 2.01 Å, where Nb had 4 O at 1.78 to 2.00 Å.", "Formation energy, not settled: 1.27 eV with the Fermi level in mid-gap (3.21 eV or less at the valence-band top and −1.63 eV at the conduction-band bottom), under the conditions of growth that favour the defect most, with chemical potentials, counted from the elements at 0 K, of −1.35 eV for Co and −6.26 eV for Nb, in equilibrium with elemental Cu, solid CuO from the Materials Project, solid Nb₂O₅ from the Materials Project and solid CuCoO₂ from the Materials Project. Where the energy is below zero, the defect would form until it had moved the Fermi level. These energies put the crystal 3 meV per atom above its competing phases of other formulas, which is within the functional's error, so it is taken as level with them, which narrows the chemical potentials' range or fixes them.", "At a charge of −3 the defect can capture a hole from the valence-band top, which frees 1.04 eV. Its luminescence isn't settled, since the run at a charge of −2 with the atoms held didn't finish.", "At a charge of +2 at least one starting structure didn't settle, or rearranged the whole cell, and is left out. Where Co has a partly filled d or f shell, its levels are less sure, since r²SCAN misplaces such a shell. The spin isn't settled, since with no unpaired electrons the charge of −2 lies only about 0.14 eV higher than with four. At a charge of 0 a state with two unpaired electrons lay lowest in PBEsol, but had some of its charge in a band. So the one that was kept, with no unpaired electrons, may be an excited state, and that charge more stable than it seems."]}, "run_times": {"this_property": ["Our DFT code, r²SCAN single point (47 atoms, 20 k-points): 11 s on 16 vCPUs (AMD EPYC).", "Our DFT code, HSE06 single point with band energies (47 atoms, 20 k-points, bands at 3 k-points): 8.5 min on 32 vCPUs (Intel Xeon).", "Our DFT code, r²SCAN single point with band energies (47 atoms, 40 k-points, bands at 4 k-points): 11 s on 16 vCPUs (AMD EPYC).", "Our DFT code, r²SCAN DFPT Γ-point phonons, permittivity and Born charges with their ground state (47 atoms, 40 k-points, further k-points of its own for the field's response): 9.4 min on 16 vCPUs (AMD EPYC).", "pydefect, finite-size charge corrections, 38 runs: 2 to 6 s each on 4 vCPUs, summing to 2.0 min.", "Its runs, timed or not, include those on the perfect crystal, and any on an element, but not those behind its hull of competing phases."]}}